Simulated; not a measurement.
{"formula": "Tl5AmS4", "space_group": "C2/m", "property": "relaxed structure and formation energy", "method": {"name": "r²SCAN+rVV10", "program": "dft", "known_error": "On compounds of Pa to Cm in our tests, with or without rVV10, it missed over 50 measured formation enthalpies by 0.07 to 0.08 eV per atom and 147 volumes by 2.2% on average."}, "notes": ["DFT took every step of the relaxation. No distortion of lower symmetry was looked for, except any that an order of spins or orbitals brings, so the crystal may be unstable against one.", "The values with spin–orbit coupling rest on a further run, with no atom moved and the spins started along c. All the others leave it out. With Pa to Cm we haven't tested the coupling's effect on the formation energy against measurement, and it can differ much between functionals and between programs.", "The hull is built from a list of measured and predicted phases of these elements, in the same method. Most of those were relaxed by a learned potential and then loosely by DFT, which in a few left the potential's cell as it was.", "In our tests the cohesive energies of Th to Cm missed by up to 1 eV per atom.", "Without spin–orbit coupling, which lowers free atoms of Tl, Pb, Bi and Po, the cohesive energy is too high.", "The density takes Am's mass number as 243.", "A label such as Tl1 counts that element's sites, in the structure's order.", "Our list of phases has no other structure of this formula, so none was compared.", "Nearly all the compounds of Am from which the hull is built are copies of like elements' compounds, so a missing competing phase is likelier than usual.", "A partly filled 5f shell has several states in r²SCAN, and a calculation can end in one that is up to 0.1 eV per atom above the lowest, with another gap and another ranking of the magnetic orders. In our tests against measurement, r²SCAN bound trivalent americium too weakly, by about 0.8 eV for each Am atom, and tetravalent by 0.4. So it can make americium divalent where it really isn't.", "The moments on americium are the spins alone, without the orbital moment. In trivalent americium, the usual kind, the orbital moment cancels the spin, so americium may really have no moment.", "Americium has no stable isotope, so this crystal is radioactive.", "r²SCAN+rVV10 can give a metal moments that are too large, or that the real one lacks, and can choose the wrong order."], "caution": "Some of these results are doubtful; see the notes after them.", "values": {"formation_energy_eV_per_atom": -0.808, "energy_above_hull_meV_per_atom": 24, "cohesive_energy_eV_per_atom": 3.48, "band_gap_eV": 0.0, "states_at_fermi_level_per_eV_per_atom": 0.2, "unenhanced_sommerfeld_coefficient_mJ_per_K2_per_mol_of_atoms": 0.46, "density_g_per_cm3": 8.09, "volume_Å3_per_atom": 28.61, "magnetic_order": "ferromagnetic", "kind_of_order_is_decided_in_this_method": false, "net_moment_μB_per_formula_unit": 6.0, "formation_energy_with_spin_orbit_eV_per_atom": -0.762, "band_gap_with_spin_orbit_eV": 0.0, "states_at_fermi_level_with_spin_orbit_per_eV_per_atom": 0.45, "dimensions_of_bonding": 3, "is_polar": false, "nearest_neighbours_Å": {"Am–S": 2.79, "Tl–S": 2.82}, "neighbours": {"Tl1": "4 S at 3.17 Å and 4 Tl at 3.58 Å", "Tl2": "3 S (1 at 2.82 and 2 at 2.94 Å) and 4 Tl (2 at 3.65 and 2 at 3.72 Å)", "Tl3": "4 S (2 at 2.87, 1 at 3.08 and 1 at 3.31 Å) and 4 Tl (2 at 3.58 and 2 at 3.72 Å)", "Am": "6 S (4 at 2.79 and 2 at 2.82 Å) [AmS₆ octahedron, angles 84 to 96°]", "S1": "1 Am at 2.82 Å and 5 Tl (2 at 2.87, 2 at 2.94 and 1 at 3.08 Å)", "S2": "2 Am at 2.79 Å and 4 Tl (1 at 2.82, 2 at 3.17 and 1 at 3.31 Å)"}, "lowest_mixture_of_other_formulas": [{"formula": "Tl2S", "space_group": "P3", "share_of_atoms": 0.6, "formation_energy_eV_per_atom": -0.418, "structure_is_from": "the Materials Project"}, {"formula": "TlAmS2", "space_group": "R-3m", "share_of_atoms": 0.4, "formation_energy_eV_per_atom": -1.452, "structure_is_by_analogy": true}], "energy_above_that_mixture_meV_per_atom": 24}, "structure": {"cell": {"a": 18.131, "b": 4.154, "c": 8.218, "beta": 112.41}, "sites": [["Tl", "2a", 0, 0, 0], ["Tl", "4i", 0.3036, 0, 0.1914], ["Tl", "4i", 0.3446, 0, 0.7104], ["Am", "2c", 0, 0, 0.5], ["S", "4i", 0.1612, 0, 0.5355], ["S", "4i", 0.4677, 0, 0.2568]], "relaxed_in": "r²SCAN+rVV10", "before_relaxation": {"source": "a guess, made by putting other elements into another crystal's structure, with its cell estimated from like compounds, by learned potentials and a fit to DFT's volumes", "space_group": "C2/m", "cell": {"a": 18.434, "b": 4.114, "c": 8.458, "beta": 109.53}, "sites": [["Tl", "2a", 0, 0, 0], ["Tl", "4i", 0.3139, 0, 0.1931], ["Tl", "4i", 0.3429, 0, 0.6906], ["Am", "2c", 0, 0, 0.5], ["S", "4i", 0.1595, 0, 0.5471], ["S", "4i", 0.4751, 0, 0.2597]]}}, "notes_on_the_results": {"notes": ["The states at the Fermi level are averaged over about 0.1 eV. Its bands overlap so little that this average may be what gives it most of them, so they and the Sommerfeld coefficient are only rough.", "Through its 4 S, Tl1 shares edges with 2 Tl and 2 Am, and corners with 8 Tl (Tl–S–Tl 67 to 109°) and 4 Am. Through its 3 S, Tl2 shares edges with 1 Tl and 2 Am, and corners with 9 Tl (Tl–S–Tl 76 to 174°). Through its 4 S, Tl3 shares edges with 3 Tl and 2 Am, and corners with 9 Tl (Tl–S–Tl 67 to 174°) and 1 Am. Through its 6 S, Am shares edges with 10 Tl and 2 Am, and corners with 6 Tl.", "The formation energy is relative to hcp Tl, double hcp Am (antiferromagnetic in r²SCAN+rVV10, unlike the real metal) and orthorhombic S₈.", "The relaxed crystal is itself among the listed phases, one built by analogy with a form of Tl₅NdS₄.", "The magnetic order is undecided, since the lowest states are too close to rank with confidence.", "It has no gap, as the valence and conduction bands overlap, by at least 0.17 eV. r²SCAN puts the filled 5f levels of americium too high and the empty ones too low, which can close a gap, and then makes its magnetic order unreliable.", "With spin–orbit coupling it has no gap, as the valence and conduction bands, of both spins together, overlap by at least 0.23 eV. Without it there is none, as they overlap by at least 0.17 eV. The two overlaps come from different k-points, so a change in them needn't all be the coupling's.", "Its bands, in r²SCAN+rVV10, touch or overlap only slightly, and that functional can close a real gap."]}, "run_times": {"relaxation_and_ground_state": ["r²SCAN+rVV10 single point (10 atoms, 36 k-points, spin-polarised): 72 s on 4 vCPUs (Intel Xeon).", "r²SCAN+rVV10 single point, 8 runs (spin-polarised, light settings): from 50 s (10 atoms, 160 k-points) to 2.4 min (40 atoms, 48 k-points) on 16 vCPUs (Intel Xeon), summing to 11 min.", "r²SCAN+rVV10 relaxation, 4 runs (spin-polarised): from 3.4 min (10 atoms, 405 k-points, 3 steps) to 7.0 min (20 atoms, 196 k-points, 3 steps) on 16 vCPUs (Intel Xeon), summing to 21 min.", "r²SCAN+rVV10 single point with band energies, 4 runs (10 atoms, 392 k-points, spin-polarised): from 1.8 min (bands at 15 k-points) to 2.5 min (bands at 24 k-points) on 16 vCPUs (Intel Xeon), summing to 8.7 min.", "r²SCAN+rVV10 single point with density of states (10 atoms, 80 k-points, 640-point k-mesh for the density of states, spin-polarised): 77 s on 16 vCPUs (Intel Xeon).", "r²SCAN+rVV10+SOC single point with density of states (10 atoms, 80 k-points, 640-point k-mesh for the density of states): 6.6 min on 16 vCPUs (Intel Xeon).", "r²SCAN+rVV10+SOC single point with band energies (10 atoms, 80 k-points, bands at 20 k-points): 3.4 min on 16 vCPUs (Intel Xeon).", "Together these used 14 vCPU-hours."]}}